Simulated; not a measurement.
{"material": "amorphous Al₀.₆B₀.₄O₀.₉₁N₀.₃₉ on Ge", "family": "amorphous insulators on silicon, germanium and other cubic channels", "design": {"channel": "Ge", "host": "Al", "guest": "B", "share": 0.4, "nitrogen": 0.3}, "what": "one periodic stack of amorphous Al₀.₆B₀.₄O₀.₉₁N₀.₃₉ and Ge(001), with two interfaces", "formula": "Al43B29Ge88N32O76", "method": "A stack is periodic, with two abrupt interfaces on Ge(001), and has no native oxide, interlayer, hydrogen or fixed charge. The insulator has just enough extra anions to take the electrons of the faces' cut bonds. The insulator was melted and quenched between the faces by the learned potential PET-MAD, with every mass set to 25 u, under restraints that keep the channel whole, its back bonds free of anions, the anions apart and the film unpolarised. Then r²SCAN relaxed it for up to about eight steps at one k-point, with the channel's inner planes held, and lined up the two sides by the potentials at their atoms. The insulator's edges are medians over 6 cells of the glass alone, which PET-MAD quenched and r²SCAN relaxed. They are from PBE0 with 1/ε∞ of exact exchange, in one snapshot of PET-MAD's zero-point and 300 K vibrations. The channel's edges are HSE06's at r²SCAN's lattice, with the valence edge raised as spin–orbit coupling raises r²SCAN's. The code is our DFT code, but for the channel's lattice and spin–orbit shift and the glass's ε∞, which are VASP's.", "check_against_measurements": {"summary": "This method failed its check, against internal photoemission from one group on 12 channels and photoemission from seven groups on silicon. Between channels, a change in the insulator's conduction edge over the channel's valence edge was 0.68 eV off (root mean square), where 0.5 was allowed and predicting no change gives 0.70. A change of insulator was 0.69 eV off for electrons, against 0.64, and 0.87 for holes, against 0.92. Without silica, both were about twice as far off as predicting no change. Against internal photoemission, the conduction edges of insulators other than silica lay 0.5 eV too low on silicon, on average, and 0.5 eV too high on germanium. Barriers for holes were 0.7 eV too high on average, and Al₂O₃'s and HfO₂'s on silicon 0.9 to 2.3 eV too high. Nine of the alloy channels weren't compared, SiGe among them. The channel's gap, which the barrier for electrons subtracts, is unchecked, as are the density, the permittivity and the bonds.", "properties": {}}, "caveats": ["The potential feels no long-range field, and it sets where the ions near the interface end up, and so the interface's dipole. Melting eight pairs again in r²SCAN moved their mean barriers by up to 0.7 eV, and the standard errors leave that out.", "A stack has a gap if r²SCAN gives it over 0.3 eV at its one k-point. The others are averaged in, and the mean is unsound if they are the majority.", "By our own rule, a cell is partly crystallised if its cations' strongest Bragg peak is over half a perfect crystal's. Glassy ones have 0.15 to 0.4 of it, and some lie between.", "The hybrid's gaps of these glasses can miss those of real films by about 2 eV either way. Silica's is 9.9 eV against a measured 8.9 (Afanas'ev and Stesmans, 2000)."], "against_photoemission": "This very pair wasn't compared. In the check's Al₂O₃ on Ge, the insulator's conduction edge over the channel's valence edge is 0.58 eV above one group's measured value, and the barrier for holes is 0.48 eV above what follows from that group's gap of the insulator. Nitrogen moves the valence edge, and this design may miss by another amount.", "this_stack": {"electron_barrier_ev": null, "hole_barrier_ev": null, "r2scan_gap_at_one_k_point_ev": 0.152}, "mean_of_all_stacks": {"electron_barrier_ev": null, "hole_barrier_ev": null, "percent_with_a_gap": 0.0}, "partly_crystallised": false, "strongest_bragg_peak_of_the_cations": 0.145, "mean_atom_of_the_channel_faces": {"bonds_to_insulator_anions": 1.812, "bonds_to_insulator_cations": 0.188, "bonds_along_the_face": 0.0, "share_with_under_four_bonds": 0.188}, "largest_force_left_ev_angstrom": 1.049, "quench_ps": 13.8, "structure_from_learned_potential": {"lattice_angstrom": [[11.361, 0.0, 0.0], [0.0, 11.361, 0.0], [0.0, 0.0, 32.843]], "sites_fractional": [["Ge", 0.9962, 0.9682, 0.4351], ["Ge", 0.2609, 0.2777, 0.4346], ["Ge", 0.0296, 0.5542, 0.441], ["Ge", 0.2381, 0.741, 0.4299], ["Ge", 0.4471, 0.9404, 0.4252], ["Ge", 0.7261, 0.2415, 0.433], ["Ge", 0.4726, 0.4947, 0.4351], ["Ge", 0.7744, 0.7622, 0.4508], ["Ge", 0.1163, 0.3913, 0.3931], ["Ge", 0.3673, 0.1234, 0.3921], ["Ge", 0.1217, 0.8688, 0.385], ["Ge", 0.3688, 0.6227, 0.3867], ["Ge", 0.6184, 0.3844, 0.3909], ["Ge", 0.8773, 0.1203, 0.3956], ["Ge", 0.6321, 0.8577, 0.3952], ["Ge", 0.8746, 0.6372, 0.3931], ["Ge", 0.9993, 0.2523, 0.3499], ["Ge", 0.2479, 0.0009, 0.3461], ["Ge", 0.9953, 0.7459, 0.3447], ["Ge", 0.2455, 0.4963, 0.3456], ["Ge", 0.4996, 0.2465, 0.3479], ["Ge", 0.7453, 0.999, 0.3497], ["Ge", 0.501, 0.7483, 0.3472], ["Ge", 0.7547, 0.5045, 0.3488], ["Ge", 0.125, 0.125, 0.3027], ["Ge", 0.375, 0.375, 0.3027], ["Ge", 0.125, 0.625, 0.3027], ["Ge", 0.375, 0.875, 0.3027], ["Ge", 0.625, 0.125, 0.3027], ["Ge", 0.875, 0.375, 0.3027], ["Ge", 0.625, 0.625, 0.3027], ["Ge", 0.875, 0.875, 0.3027], ["Ge", 0.0, 0.0, 0.2594], ["Ge", 0.25, 0.25, 0.2594], ["Ge", 0.0, 0.5, 0.2594], ["Ge", 0.25, 0.75, 0.2594], ["Ge", 0.5, 0.0, 0.2594], ["Ge", 0.75, 0.25, 0.2594], ["Ge", 0.5, 0.5, 0.2594], ["Ge", 0.75, 0.75, 0.2594], ["Ge", 0.125, 0.375, 0.2162], ["Ge", 0.375, 0.125, 0.2162], ["Ge", 0.125, 0.875, 0.2162], ["Ge", 0.375, 0.625, 0.2162], ["Ge", 0.625, 0.375, 0.2162], ["Ge", 0.875, 0.125, 0.2162], ["Ge", 0.625, 0.875, 0.2162], ["Ge", 0.875, 0.625, 0.2162], ["Ge", 0.0, 0.25, 0.173], ["Ge", 0.25, 0.0, 0.173], ["Ge", 0.0, 0.75, 0.173], ["Ge", 0.25, 0.5, 0.173], ["Ge", 0.5, 0.25, 0.173], ["Ge", 0.75, 0.0, 0.173], ["Ge", 0.5, 0.75, 0.173], ["Ge", 0.75, 0.5, 0.173], ["Ge", 0.125, 0.125, 0.1297], ["Ge", 0.375, 0.375, 0.1297], ["Ge", 0.125, 0.625, 0.1297], ["Ge", 0.375, 0.875, 0.1297], ["Ge", 0.625, 0.125, 0.1297], ["Ge", 0.875, 0.375, 0.1297], ["Ge", 0.625, 0.625, 0.1297], ["Ge", 0.875, 0.875, 0.1297], ["Ge", 0.9984, 0.001, 0.0871], ["Ge", 0.2584, 0.252, 0.0868], ["Ge", 0.9997, 0.5026, 0.0905], ["Ge", 0.2536, 0.7561, 0.0855], ["Ge", 0.4905, 0.0114, 0.0837], ["Ge", 0.7435, 0.2551, 0.0866], ["Ge", 0.5036, 0.5014, 0.082], ["Ge", 0.7409, 0.7586, 0.0866], ["Ge", 0.1365, 0.3903, 0.0505], ["Ge", 0.3877, 0.1568, 0.0358], ["Ge", 0.1458, 0.9034, 0.0439], ["Ge", 0.3802, 0.6379, 0.0404], ["Ge", 0.6464, 0.3874, 0.0367], ["Ge", 0.8599, 0.1182, 0.0469], ["Ge", 0.6111, 0.8796, 0.0424], ["Ge", 0.8812, 0.6358, 0.0506], ["Ge", 0.0069, 0.2509, 0.0201], ["Ge", 0.2249, 0.0652, 0.9961], ["Ge", 0.014, 0.7617, 0.0141], ["Ge", 0.2324, 0.5286, 0.0027], ["Ge", 0.5492, 0.2556, 0.9863], ["Ge", 0.7166, 0.0161, 0.9981], ["Ge", 0.5082, 0.7548, 0.9933], ["Ge", 0.8186, 0.4957, 0.9996], ["B", 0.4833, 0.2403, 0.8105], ["O", 0.7347, 0.5501, 0.5316], ["Al", 0.9619, 0.5974, 0.7267], ["O", 0.2715, 0.7134, 0.6151], ["Al", 0.1673, 0.4733, 0.7788], ["N", 0.5592, 0.9425, 0.8008], ["B", 0.647, 0.6864, 0.8031], ["N", 0.5147, 0.401, 0.7259], ["B", 0.1749, 0.2044, 0.5681], ["N", 0.5044, 0.3558, 0.9428], ["O", 0.4066, 0.0661, 0.6729], ["O", 0.3317, 0.4924, 0.607], ["O", 0.5871, 0.7256, 0.8418], ["B", 0.6296, 0.115, 0.5875], ["O", 0.3763, 0.8835, 0.8819], ["O", 0.5015, 0.5135, 0.5624], ["O", 0.3138, 0.7773, 0.5483], ["N", 0.2796, 0.0376, 0.9436], ["Al", 0.1251, 0.3078, 0.8771], ["N", 0.2985, 0.2185, 0.5662], ["O", 0.0883, 0.5477, 0.5998], ["O", 0.134, 0.0991, 0.6536], ["Al", 0.5262, 0.6089, 0.8746], ["B", 0.8525, 0.8493, 0.9467], ["Al", 0.8832, 0.3424, 0.9396], ["N", 0.1054, 0.3006, 0.5875], ["O", 0.2994, 0.8573, 0.793], ["Al", 0.3888, 0.5644, 0.6518], ["O", 0.6505, 0.5562, 0.9003], ["O", 0.5324, 0.5663, 0.4766], ["N", 0.519, 0.057, 0.5835], ["Al", 0.8899, 0.4984, 0.5271], ["O", 0.7334, 0.304, 0.9282], ["Al", 0.8515, 0.2857, 0.8555], ["N", 0.0564, 0.6095, 0.8998], ["Al", 0.1665, 0.5837, 0.8635], ["Al", 0.7795, 0.6603, 0.5688], ["B", 0.4258, 0.1642, 0.8569], ["B", 0.9486, 0.7999, 0.7655], ["O", 0.1166, 0.7303, 0.5663], ["Al", 0.2558, 0.995, 0.6658], ["O", 0.887, 0.5612, 0.8398], ["Al", 0.4074, 0.1144, 0.5498], ["O", 0.2639, 0.7023, 0.8631], ["N", 0.8595, 0.8349, 0.7368], ["O", 0.3781, 0.378, 0.4541], ["Al", 0.1146, 0.3628, 0.71], ["Al", 0.8031, 0.684, 0.6595], ["N", 0.3135, 0.5556, 0.7032], ["N", 0.5286, 0.1373, 0.8319], ["O", 0.9249, 0.3683, 0.9916], ["O", 0.1595, 0.9515, 0.86], ["N", 0.9528, 0.7978, 0.9636], ["B", 0.2945, 0.1446, 0.9169], ["O", 0.926, 0.2392, 0.6117], ["O", 0.0059, 0.2599, 0.6937], ["B", 0.5751, 0.2507, 0.4952], ["B", 0.7468, 0.7707, 0.7359], ["B", 0.0511, 0.0176, 0.6682], ["N", 0.7037, 0.8115, 0.5644], ["Al", 0.567, 0.7921, 0.6849], ["O", 0.4469, 0.0991, 0.7653], ["O", 0.0863, 0.503, 0.7339], ["Al", 0.6149, 0.8827, 0.847], ["O", 0.9497, 0.6862, 0.6829], ["O", 0.4406, 0.6522, 0.9145], ["N", 0.7198, 0.367, 0.7548], ["O", 0.4703, 0.2203, 0.5137], ["B", 0.0096, 0.1142, 0.952], ["O", 0.7743, 0.7829, 0.9195], ["O", 0.0446, 0.8706, 0.7738], ["N", 0.5198, 0.8815, 0.728], ["O", 0.1153, 0.6428, 0.9884], ["Al", 0.0686, 0.2481, 0.6422], ["B", 0.9692, 0.6028, 0.8109], ["N", 0.2245, 0.227, 0.4836], ["N", 0.8795, 0.3348, 0.8045], ["O", 0.7329, 0.05, 0.6019], ["Al", 0.1924, 0.8932, 0.7583], ["N", 0.9314, 0.6271, 0.5568], ["O", 0.1742, 0.0618, 0.7824], ["O", 0.6355, 0.6731, 0.9788], ["B", 0.7616, 0.4335, 0.7188], ["N", 0.8402, 0.5265, 0.9446], ["O", 0.09, 0.9047, 0.669], ["N", 0.2982, 0.4569, 0.9607], ["Al", 0.7681, 0.4569, 0.812], ["O", 0.766, 0.9322, 0.867], ["O", 0.8778, 0.8832, 0.4544], ["O", 0.3434, 0.9032, 0.6308], ["O", 0.3243, 0.0102, 0.5194], ["B", 0.5102, 0.0548, 0.798], ["O", 0.3143, 0.4496, 0.5376], ["Al", 0.0739, 0.7077, 0.9394], ["O", 0.5272, 0.8585, 0.5174], ["O", 0.4364, 0.7232, 0.6559], ["B", 0.3522, 0.7818, 0.6332], ["Al", 0.3703, 0.8639, 0.5104], ["O", 0.594, 0.917, 0.9021], ["O", 0.9041, 0.1792, 0.9486], ["O", 0.1648, 0.3698, 0.6589], ["N", 0.9671, 0.3548, 0.8914], ["O", 0.2681, 0.964, 0.7176], ["N", 0.7842, 0.963, 0.9459], ["Al", 0.9358, 0.8525, 0.6856], ["O", 0.2118, 0.2271, 0.9114], ["B", 0.3999, 0.4118, 0.9508], ["O", 0.5116, 0.4835, 0.6569], ["O", 0.6295, 0.1701, 0.4683], ["N", 0.0854, 0.1489, 0.9854], ["B", 0.7167, 0.9061, 0.9104], ["Al", 0.7765, 0.2002, 0.6206], ["N", 0.6686, 0.7743, 0.7739], ["O", 0.8374, 0.8417, 0.6433], ["B", 0.5708, 0.4435, 0.6885], ["Al", 0.3626, 0.4354, 0.7398], ["Al", 0.4799, 0.9954, 0.6317], ["B", 0.8182, 0.2843, 0.7715], ["Al", 0.1813, 0.0839, 0.5056], ["Al", 0.7217, 0.6378, 0.9367], ["O", 0.192, 0.8086, 0.9313], ["O", 0.3239, 0.4963, 0.7913], ["N", 0.9453, 0.6736, 0.7772], ["Al", 0.4407, 0.9745, 0.9203], ["N", 0.3508, 0.8431, 0.4545], ["Al", 0.0813, 0.0507, 0.8254], ["Al", 0.3251, 0.3074, 0.5182], ["B", 0.5769, 0.8659, 0.766], ["O", 0.8404, 0.18, 0.7537], ["O", 0.7181, 0.375, 0.8567], ["N", 0.4052, 0.1259, 0.8965], ["N", 0.1441, 0.6485, 0.4593], ["Al", 0.2732, 0.8491, 0.8425], ["N", 0.6298, 0.123, 0.9673], ["O", 0.9441, 0.4836, 0.4777], ["Al", 0.4198, 0.0043, 0.724], ["Al", 0.8775, 0.1698, 0.7032], ["O", 0.2204, 0.4335, 0.863], ["Al", 0.7567, 0.1452, 0.9298], ["O", 0.0906, 0.0029, 0.4741], ["O", 0.6711, 0.5719, 0.8031], ["B", 0.0432, 0.634, 0.5752], ["O", 0.8688, 0.4803, 0.7192], ["O", 0.9146, 0.3624, 0.5519], ["N", 0.3627, 0.2523, 0.8282], ["Al", 0.3376, 0.7593, 0.9132], ["B", 0.6144, 0.8363, 0.5402], ["O", 0.6251, 0.3556, 0.4999], ["B", 0.2557, 0.6513, 0.7163], ["O", 0.1191, 0.2088, 0.8347], ["B", 0.5929, 0.3602, 0.756], ["B", 0.231, 0.7409, 0.5744], ["B", 0.8379, 0.0322, 0.8575], ["O", 0.0311, 0.0272, 0.9255], ["B", 0.9777, 0.3048, 0.5787], ["Al", 0.6205, 0.3987, 0.8993], ["O", 0.6911, 0.4491, 0.6863], ["Al", 0.9333, 0.5194, 0.8919], ["O", 0.112, 0.1126, 0.5522], ["O", 0.5413, 0.3273, 0.7926], ["O", 0.7636, 0.2016, 0.6718], ["O", 0.4291, 0.8472, 0.9577], ["B", 0.3883, 0.4861, 0.5674], ["Al", 0.1623, 0.9555, 0.9142], ["Al", 0.5945, 0.4968, 0.5199], ["O", 0.0873, 0.5559, 0.816], ["O", 0.9426, 0.0346, 0.6838], ["O", 0.2005, 0.7386, 0.7295], ["O", 0.6582, 0.2308, 0.5875], ["N", 0.2203, 0.3291, 0.7535], ["Al", 0.7241, 0.8968, 0.6126], ["O", 0.4844, 0.4615, 0.8633], ["O", 0.9323, 0.0278, 0.8348], ["Al", 0.2284, 0.2062, 0.7922], ["N", 0.6991, 0.7167, 0.7004], ["Al", 0.3591, 0.4152, 0.8375], ["Al", 0.183, 0.4338, 0.6072], ["O", 0.7425, 0.6256, 0.6178], ["O", 0.5928, 0.895, 0.6441], ["O", 0.8003, 0.1381, 0.8756]]}, "structure_after_r2scan": {"lattice_angstrom": [[11.361, 0.0, 0.0], [0.0, 11.361, 0.0], [0.0, 0.0, 32.843]], "sites_fractional": [["Ge", 0.0004, 0.97, 0.4321], ["Ge", 0.265, 0.2737, 0.4361], ["Ge", 0.0303, 0.5464, 0.4378], ["Ge", 0.2372, 0.7381, 0.4265], ["Ge", 0.4523, 0.9327, 0.4239], ["Ge", 0.7193, 0.2363, 0.4314], ["Ge", 0.4754, 0.4913, 0.4329], ["Ge", 0.7839, 0.7644, 0.4564], ["Ge", 0.1221, 0.384, 0.3921], ["Ge", 0.369, 0.1209, 0.3916], ["Ge", 0.121, 0.8682, 0.383], ["Ge", 0.3712, 0.6202, 0.3858], ["Ge", 0.6175, 0.3819, 0.3893], ["Ge", 0.8783, 0.1208, 0.3952], ["Ge", 0.6405, 0.8514, 0.3947], ["Ge", 0.8684, 0.6389, 0.3927], ["Ge", 0.9983, 0.252, 0.3493], ["Ge", 0.2484, 0.0002, 0.3452], ["Ge", 0.9933, 0.743, 0.3443], ["Ge", 0.2459, 0.4958, 0.345], ["Ge", 0.4981, 0.2441, 0.3471], ["Ge", 0.7449, 0.9979, 0.3495], ["Ge", 0.5011, 0.7497, 0.3468], ["Ge", 0.7547, 0.5034, 0.348], ["Ge", 0.125, 0.125, 0.3027], ["Ge", 0.375, 0.375, 0.3027], ["Ge", 0.125, 0.625, 0.3027], ["Ge", 0.375, 0.875, 0.3027], ["Ge", 0.625, 0.125, 0.3027], ["Ge", 0.875, 0.375, 0.3027], ["Ge", 0.625, 0.625, 0.3027], ["Ge", 0.875, 0.875, 0.3027], ["Ge", 0.0, 0.0, 0.2594], ["Ge", 0.25, 0.25, 0.2594], ["Ge", 0.0, 0.5, 0.2594], ["Ge", 0.25, 0.75, 0.2594], ["Ge", 0.5, 0.0, 0.2594], ["Ge", 0.75, 0.25, 0.2594], ["Ge", 0.5, 0.5, 0.2594], ["Ge", 0.75, 0.75, 0.2594], ["Ge", 0.125, 0.375, 0.2162], ["Ge", 0.375, 0.125, 0.2162], ["Ge", 0.125, 0.875, 0.2162], ["Ge", 0.375, 0.625, 0.2162], ["Ge", 0.625, 0.375, 0.2162], ["Ge", 0.875, 0.125, 0.2162], ["Ge", 0.625, 0.875, 0.2162], ["Ge", 0.875, 0.625, 0.2162], ["Ge", 0.0, 0.25, 0.173], ["Ge", 0.25, 0.0, 0.173], ["Ge", 0.0, 0.75, 0.173], ["Ge", 0.25, 0.5, 0.173], ["Ge", 0.5, 0.25, 0.173], ["Ge", 0.75, 0.0, 0.173], ["Ge", 0.5, 0.75, 0.173], ["Ge", 0.75, 0.5, 0.173], ["Ge", 0.125, 0.125, 0.1297], ["Ge", 0.375, 0.375, 0.1297], ["Ge", 0.125, 0.625, 0.1297], ["Ge", 0.375, 0.875, 0.1297], ["Ge", 0.625, 0.125, 0.1297], ["Ge", 0.875, 0.375, 0.1297], ["Ge", 0.625, 0.625, 0.1297], ["Ge", 0.875, 0.875, 0.1297], ["Ge", 0.0016, 0.9959, 0.0865], ["Ge", 0.2597, 0.2493, 0.0862], ["Ge", 0.0009, 0.4992, 0.0902], ["Ge", 0.2548, 0.7531, 0.0851], ["Ge", 0.4915, 0.0071, 0.0832], ["Ge", 0.7465, 0.2498, 0.0863], ["Ge", 0.5057, 0.4971, 0.0819], ["Ge", 0.7429, 0.7531, 0.086], ["Ge", 0.1304, 0.3796, 0.0493], ["Ge", 0.3824, 0.1456, 0.0338], ["Ge", 0.1428, 0.8923, 0.0412], ["Ge", 0.3751, 0.6268, 0.0399], ["Ge", 0.6444, 0.3767, 0.0356], ["Ge", 0.8589, 0.1079, 0.0461], ["Ge", 0.6071, 0.8682, 0.0417], ["Ge", 0.879, 0.6255, 0.0485], ["Ge", 0.0048, 0.2369, 0.018], ["Ge", 0.2213, 0.051, 0.9924], ["Ge", 0.0143, 0.7463, 0.0117], ["Ge", 0.229, 0.5128, 0.0017], ["Ge", 0.5455, 0.2406, 0.9859], ["Ge", 0.7137, 0.0017, 0.9976], ["Ge", 0.501, 0.7419, 0.9922], ["Ge", 0.8185, 0.4802, 0.9977], ["B", 0.4547, 0.206, 0.7964], ["O", 0.7384, 0.5301, 0.5296], ["Al", 0.9528, 0.5844, 0.7328], ["O", 0.2634, 0.7165, 0.6108], ["Al", 0.1648, 0.4546, 0.7748], ["N", 0.557, 0.9294, 0.8036], ["B", 0.6397, 0.6665, 0.8026], ["N", 0.5167, 0.4009, 0.7156], ["B", 0.1774, 0.1817, 0.5678], ["N", 0.499, 0.3363, 0.9418], ["O", 0.4136, 0.063, 0.6722], ["O", 0.3453, 0.4855, 0.6122], ["O", 0.5744, 0.7017, 0.8408], ["B", 0.6364, 0.0895, 0.5833], ["O", 0.3673, 0.8606, 0.879], ["O", 0.5009, 0.4856, 0.559], ["O", 0.3183, 0.7648, 0.5438], ["N", 0.2726, 0.0171, 0.9395], ["Al", 0.1122, 0.281, 0.8727], ["N", 0.3025, 0.1929, 0.5674], ["O", 0.0991, 0.532, 0.5942], ["O", 0.1279, 0.0794, 0.6531], ["Al", 0.5123, 0.5828, 0.8731], ["B", 0.8444, 0.8275, 0.946], ["Al", 0.8756, 0.3242, 0.9374], ["N", 0.1092, 0.2817, 0.5844], ["O", 0.2954, 0.8417, 0.7898], ["Al", 0.3959, 0.5616, 0.6568], ["O", 0.6369, 0.5352, 0.8997], ["O", 0.5372, 0.5572, 0.4752], ["N", 0.5238, 0.0354, 0.5809], ["Al", 0.8924, 0.4802, 0.5236], ["O", 0.7275, 0.2841, 0.9245], ["Al", 0.8365, 0.263, 0.854], ["N", 0.0496, 0.5866, 0.8969], ["Al", 0.1615, 0.5576, 0.8608], ["Al", 0.7846, 0.6366, 0.5687], ["B", 0.4209, 0.1522, 0.8527], ["B", 0.9477, 0.7902, 0.7673], ["O", 0.1208, 0.712, 0.5582], ["Al", 0.2628, 0.0041, 0.6649], ["O", 0.8816, 0.5375, 0.8363], ["Al", 0.4137, 0.0963, 0.5479], ["O", 0.2557, 0.6796, 0.8593], ["N", 0.8589, 0.8126, 0.7367], ["O", 0.3781, 0.3788, 0.452], ["Al", 0.1139, 0.3518, 0.7057], ["Al", 0.7805, 0.636, 0.6627], ["N", 0.3132, 0.5442, 0.7057], ["N", 0.5279, 0.1415, 0.8284], ["O", 0.9211, 0.3519, 0.9891], ["O", 0.148, 0.9262, 0.8562], ["N", 0.9456, 0.7748, 0.9617], ["B", 0.2871, 0.1234, 0.9118], ["O", 0.9274, 0.2215, 0.6061], ["O", 0.9958, 0.2606, 0.6891], ["B", 0.5706, 0.2388, 0.4919], ["B", 0.7419, 0.7561, 0.7366], ["B", 0.0326, 0.0023, 0.6669], ["N", 0.7007, 0.7849, 0.5654], ["Al", 0.5579, 0.7851, 0.6865], ["O", 0.4537, 0.0942, 0.7665], ["O", 0.075, 0.4863, 0.7317], ["Al", 0.6077, 0.8558, 0.8479], ["O", 0.929, 0.645, 0.6845], ["O", 0.4245, 0.6256, 0.9127], ["N", 0.6991, 0.3377, 0.7533], ["O", 0.47, 0.2135, 0.5135], ["B", 0.0048, 0.0969, 0.9503], ["O", 0.7638, 0.7623, 0.9196], ["O", 0.0407, 0.8724, 0.7758], ["N", 0.5204, 0.8784, 0.7296], ["O", 0.1122, 0.626, 0.9862], ["Al", 0.0657, 0.233, 0.6395], ["B", 0.9685, 0.5857, 0.8105], ["N", 0.2272, 0.2231, 0.4848], ["N", 0.8612, 0.2967, 0.8022], ["O", 0.7347, 0.0269, 0.6019], ["Al", 0.1896, 0.8833, 0.7549], ["N", 0.9362, 0.6092, 0.5529], ["O", 0.1697, 0.0445, 0.7775], ["O", 0.6245, 0.6567, 0.9772], ["B", 0.7557, 0.4292, 0.7286], ["N", 0.8312, 0.5068, 0.9425], ["O", 0.0595, 0.8879, 0.6739], ["N", 0.2902, 0.4308, 0.9609], ["Al", 0.7668, 0.4358, 0.8065], ["O", 0.7568, 0.9079, 0.8674], ["O", 0.8867, 0.8828, 0.4528], ["O", 0.3365, 0.9047, 0.629], ["O", 0.334, 0.999, 0.5144], ["B", 0.5198, 0.0442, 0.8009], ["O", 0.2992, 0.4286, 0.5482], ["Al", 0.0658, 0.6852, 0.9365], ["O", 0.5347, 0.8411, 0.5147], ["O", 0.4156, 0.7256, 0.6582], ["B", 0.3387, 0.7822, 0.6322], ["Al", 0.3785, 0.8512, 0.5071], ["O", 0.5845, 0.8963, 0.902], ["O", 0.8985, 0.1608, 0.9473], ["O", 0.1689, 0.3518, 0.6549], ["N", 0.9565, 0.3335, 0.8884], ["O", 0.2705, 0.9543, 0.7147], ["N", 0.7769, 0.9423, 0.9459], ["Al", 0.9245, 0.8086, 0.6839], ["O", 0.2021, 0.2032, 0.9066], ["B", 0.3939, 0.3906, 0.9504], ["O", 0.5427, 0.5289, 0.6568], ["O", 0.6169, 0.1577, 0.4634], ["N", 0.0825, 0.1359, 0.9826], ["B", 0.7071, 0.8856, 0.9107], ["Al", 0.7789, 0.1823, 0.615], ["N", 0.6634, 0.7599, 0.7749], ["O", 0.8298, 0.8065, 0.6421], ["B", 0.5886, 0.4626, 0.6861], ["Al", 0.3688, 0.415, 0.7403], ["Al", 0.481, 0.9851, 0.6305], ["B", 0.7989, 0.2499, 0.7693], ["Al", 0.1896, 0.0727, 0.5035], ["Al", 0.7102, 0.6164, 0.9355], ["O", 0.1825, 0.7877, 0.9281], ["O", 0.3169, 0.4775, 0.7905], ["N", 0.9579, 0.6717, 0.7813], ["Al", 0.4292, 0.9547, 0.917], ["N", 0.3576, 0.832, 0.4509], ["Al", 0.0652, 0.01, 0.8167], ["Al", 0.323, 0.2924, 0.5232], ["B", 0.5746, 0.8557, 0.7675], ["O", 0.8245, 0.1556, 0.7462], ["O", 0.7102, 0.3604, 0.8537], ["N", 0.3985, 0.1057, 0.8916], ["N", 0.1405, 0.6454, 0.4554], ["Al", 0.2653, 0.8261, 0.839], ["N", 0.6285, 0.1094, 0.9673], ["O", 0.9419, 0.4725, 0.4728], ["Al", 0.4203, 0.9989, 0.724], ["Al", 0.8644, 0.1714, 0.6961], ["O", 0.2129, 0.4066, 0.8613], ["Al", 0.7517, 0.1264, 0.9287], ["O", 0.1052, 0.9973, 0.4685], ["O", 0.6651, 0.5527, 0.8012], ["B", 0.0508, 0.6162, 0.5698], ["O", 0.8452, 0.4826, 0.7471], ["O", 0.9241, 0.3429, 0.5456], ["N", 0.3451, 0.2242, 0.8228], ["Al", 0.3272, 0.7375, 0.9101], ["B", 0.6149, 0.8134, 0.5403], ["O", 0.6277, 0.3417, 0.4942], ["B", 0.2535, 0.6416, 0.7166], ["O", 0.0988, 0.1801, 0.8312], ["B", 0.5741, 0.3406, 0.7472], ["B", 0.2321, 0.7325, 0.5694], ["B", 0.8269, 0.0078, 0.8563], ["O", 0.0241, 0.0058, 0.9251], ["B", 0.9826, 0.2858, 0.5741], ["Al", 0.6124, 0.3772, 0.8961], ["O", 0.7128, 0.4681, 0.6916], ["Al", 0.9256, 0.4976, 0.8885], ["O", 0.1175, 0.0906, 0.55], ["O", 0.4861, 0.3095, 0.776], ["O", 0.7525, 0.2128, 0.6644], ["O", 0.4201, 0.8266, 0.9552], ["B", 0.3914, 0.4703, 0.5723], ["Al", 0.1524, 0.9345, 0.9104], ["Al", 0.5982, 0.4805, 0.5173], ["O", 0.0813, 0.5259, 0.8138], ["O", 0.9249, 0.0448, 0.6725], ["O", 0.1925, 0.73, 0.7267], ["O", 0.6695, 0.2026, 0.5771], ["N", 0.2141, 0.3115, 0.7498], ["Al", 0.7215, 0.873, 0.6137], ["O", 0.4758, 0.4337, 0.861], ["O", 0.9171, 0.0016, 0.8321], ["Al", 0.2058, 0.1901, 0.7903], ["N", 0.688, 0.7079, 0.7011], ["Al", 0.3504, 0.3871, 0.8348], ["Al", 0.1943, 0.4171, 0.6022], ["O", 0.754, 0.5843, 0.6158], ["O", 0.5872, 0.8794, 0.6436], ["O", 0.79, 0.1136, 0.8746]]}, "definitions": "The barrier for holes is the channel's valence edge less the insulator's, and that for electrons is the insulator's conduction edge less the channel's. By our own rule, the glass's valence edge passes over one filled level for every 20 anions, which in oxides usually puts it 0.2 to 0.7 eV under the highest, and with nitrogen can put it further. Its conduction edge passes over up to as many empty levels that are spread over fewer than ten atoms.", "notes_on_the_results": {"why_null": "Most of this design's stacks have no gap, so charge can cross their interfaces and pin the line-up. The mean barriers are left null, as are those of each stack with no gap."}, "run_times": ["r²SCAN and HSE06 on the channel's crystal in our DFT code (8 atoms): 44 s on 16 vCPUs (Intel Xeon).", "melt, quench and vibrations of the glass with PET-MAD, 6 runs (138 atoms): 2,844 to 3,070 s each on 4 vCPUs (AMD EPYC).", "r²SCAN relaxation of the glass in our DFT code, 6 runs (138 atoms): 166 to 634 s each on 16 vCPUs (AMD EPYC, Intel Xeon).", "levels of the glass in our DFT code, once with HSE06 and twice with dielectric-dependent PBE0, 6 runs (138 atoms): 172 to 246 s each on 16 vCPUs (AMD EPYC, Intel Xeon).", "melt and quench of the insulator on the channel with PET-MAD, 10 runs (268 atoms): 653 to 1,098 s each on 16 vCPUs (Intel Xeon).", "r²SCAN relaxation of the stack in our DFT code, 10 runs (268 atoms): 313 to 1,030 s each on 16 vCPUs (AMD EPYC, Intel Xeon)."]}